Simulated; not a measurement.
{"step": "HCOOH* → HCO* + OH*", "covered_by": "tmm*, 3 in the cell, or 2.9 a nm²", "abbreviations": {"tmm": "trimethylenemethane, C4H6"}, "face": "Ru(0001)", "about": "Part of a network of reactions for the thermal atomic layer deposition of Ru on itself. The slab was cut from the crystal at rev-vdW-DF2's lattice (a = 2.711, c = 4.276 Å), and is 6.4 Å thick, with its lowest 50% of atoms held. In rev-vdW-DF2's tests of this slab with Cl, CO and an adatom, a finer k-mesh than the energies' moved an energy of adsorption by up to 0.01 eV (0.5%), a wider cell (where the site was the same) by 0.01 eV (0.6%), and more held layers by 0.07 eV (3.3%), where the percentages are of those energies' mean size.", "method": "Plane-wave PAW DFT in our DFT code. rev-vdW-DF2 made the structures and vibrations, from starts that learned potentials proposed, and r²SCAN+rVV10, optB88-vdW and RPBE are single points on those structures. optB88-vdW is close kin to rev-vdW-DF2, so their agreement shows little. RPBE has no dispersion, so it binds large fragments too weakly, to the slab and to each other. A star marks what is adsorbed. Energies are electronic, with no zero-point energy unless they say so. PET-MAD ran with D3 dispersion. The slab is Ru64, with its lowest 32 atoms held, in a cell of 1.02 nm² by 22.5 Å, with a dipole correction. Its k-mesh is 2×2 shifted for structures and 3×3 shifted for energies, which are extrapolated from a Gaussian smearing of 0.2 eV. Each energy had a search for lower electronic states. rev-vdW-DF2's also tested for a magnet, and the other methods have spin only where it found one. In a bond or a structure the slab's atoms are marked (s) and the layer's (l), and z is from the slab's highest atom under the layer alone. Atoms count as bonded within 1.22 times the sum of their covalent radii plus 0.1 Å, and hollows of different stacking aren't told apart. Wavenumbers are with the slab held still, so by the reduced mass the stretch of a bond to one of its atoms is too low, by up to about half where that atom is much the lighter. The layer is held still too, so the stretch of a heavy atom's bond to one of its light atoms can be several times too low. The layer's copies are spectators, and whatever the equation names is added to them. Every structure has that same count, which stay whole on the slab but are arranged anew, and its energy is taken against the layer alone, as its own search arranged it, which needn't be the lowest way. What is added can squeeze the spectators into the rest of a small cell, which can cost more than on a wide face at this coverage. Only a metal atom that is added, bare or in a complex, may bond to spectators, and not if one of its ligands is their like. Any other bond to one counts as another species, and so as another step. Whether such a layer would form, or last at a process's temperature, isn't tested here. Each reactant and product is at its lowest found, in a cell of its own with the whole layer.", "the_layer_alone_in_rev-vdW-DF2": {"copies_by_their_bonds": {"C to 1 Ru (×3)": 2, "C to 1 Ru (×4)": 1}}, "search": "The learned potential PET-MAD began 18 scans and 40 guesses with the bonds half made, tried tops in 64 further arrangements of the spectators, and refined the lowest. DFT tried 2 of its lowest paths, and a lower one may exist. Moves between sites, of the spectators too, are taken to be faster than the step.", "known_errors": ["Against 15 barriers of small molecules on Ru, Rh, Ir and NiAl, derived from measurements (three are those of functionals that match molecular beams, one of them RPBE), the mean absolute error was 0.41 eV (46% of the mean size) in rev-vdW-DF2, 0.50 (55%) in r²SCAN+rVV10, 0.35 (39%) in optB88-vdW and 0.16 (18%) in RPBE. On average rev-vdW-DF2 put the 7 from the gas 0.56 eV (77%) too low, the 5 splittings on the surface 0.29 eV (31%) too low and the 3 recombinations 0.28 eV (22%) too high. In rev-vdW-DF2, 29 differences between them of over 0.2 eV (0.87 on average) were 58% off, and 86% had the right sign. So rev-vdW-DF2 missed our pass mark (0.2 eV and 25%, with differences under 50% off and 85% right in sign). RPBE met it. Trends between faces are barely tested. No measured case had a halogen, a precursor or a large ligand, or was on Mo or a silicide.", "That check is of clean faces. Among spectators only two values were checked, water's binding among O on Ru and CO's barrier to burning among O on Rh (with 0.44 of a layer, against the measured 0.5), and the mean absolute error was 0.18 eV (20% of the mean size) in rev-vdW-DF2, 0.33 (37%) in r²SCAN+rVV10, 0.18 (21%) in optB88-vdW and 0.27 (30%) in RPBE. These are too few for a pass.", "A lower arrangement may exist. A fragment that is no step's reactant has seldom had such a start.", "Of 161 random states and tops on covered faces, a search twice as long from another seed found one lower by over 0.1 eV for 29 (18%), by 1.12 eV at most, and only a higher one for 25. It found one for 1 of the 2 that had none.", "In 14 random cases with no spin in the narrower cells, VASP's r²SCAN+rVV10 gave the saddles' heights over their two ends within 0.008 eV of this program's on average (1.0% of their mean size), and 0.04 eV at worst."], "outcome": "The top is a saddle that was converged on DFT's forces, with a negative curvature along its mode. DFT relaxations from its two sides gave the structures before and after it. Those could stop at 0.05 eV/Å, so either may be a shelf and no true minimum.", "top_above_the_reactants_eV": {"covered": {"rev-vdW-DF2": 0.22, "r²SCAN+rVV10": 0.24, "optB88-vdW": 0.19, "RPBE": 0.24, "range": "0.05 eV, 22% of their mean size (0.05 eV without RPBE)"}, "clean": {"rev-vdW-DF2": 0.26, "r²SCAN+rVV10": 0.23, "optB88-vdW": 0.25, "RPBE": 0.57}}, "top_above_the_free_molecule_eV": {"covered": {"rev-vdW-DF2": -0.3, "r²SCAN+rVV10": -0.63, "optB88-vdW": -0.3, "RPBE": 1.29, "range": "1.92 eV, 305% of their mean size (0.33 eV without RPBE)", "signs": "differ, but only by RPBE's"}, "clean": {"rev-vdW-DF2": -0.58, "r²SCAN+rVV10": -0.79, "optB88-vdW": -0.61, "RPBE": 0.38}}, "top_above_the_products_eV": {"covered": {"rev-vdW-DF2": 0.51, "r²SCAN+rVV10": 0.51, "optB88-vdW": 0.46, "RPBE": 0.38, "range": "0.13 eV, 28% of their mean size (0.05 eV without RPBE)"}, "clean": {"rev-vdW-DF2": 0.77, "r²SCAN+rVV10": 0.88, "optB88-vdW": 0.71, "RPBE": 0.62}}, "reaction_energy_eV": {"covered": {"rev-vdW-DF2": -0.29, "r²SCAN+rVV10": -0.27, "optB88-vdW": -0.27, "RPBE": -0.14, "range": "0.15 eV, 62% of their mean size (0.02 eV without RPBE)", "signs": "agree"}, "clean": {"rev-vdW-DF2": -0.51, "r²SCAN+rVV10": -0.65, "optB88-vdW": -0.46, "RPBE": -0.05}}, "rise_of_the_top_from_the_clean_face_eV": {"rev-vdW-DF2": 0.28, "r²SCAN+rVV10": 0.16, "optB88-vdW": 0.31, "RPBE": 0.91, "range": "0.75 eV, 181% of their mean size (0.15 eV without RPBE)", "signs": "agree"}, "rates": {"about": "By transition-state theory, at kT/h over the highest in free energy of the top and the two sides, with no tunnelling, diffusion or count of equivalent paths. Where two fragments meet, a constant is per site, and is to be multiplied by both coverages. The adsorbate's atoms vibrate harmonically on a rigid slab, with imaginary modes and those under 50 cm⁻¹ raised to that, which understates the entropy of what is loosely bound. They leave out the layer's own vibrations and the entropy of its arrangements.", "°C": [200, 300, 400], "forward": {"rev-vdW-DF2_zero_point_change_to_the_top_eV": -0.06, "rev-vdW-DF2_prefactor_over_the_top_at_300_°C_per_s": "8.5e+12", "log10_rate_constant_per_s": {"rev-vdW-DF2": [11.1, 11.5, 11.7], "r²SCAN+rVV10": [10.9, 11.3, 11.6], "optB88-vdW": [11.4, 11.8, 12.0], "RPBE": [11.0, 11.4, 11.6], "range": [0.5, 0.5, 0.4], "range_without_RPBE": [0.5, 0.5, 0.4]}}, "backward": {"rev-vdW-DF2_zero_point_change_to_the_top_eV": 0.02, "rev-vdW-DF2_prefactor_over_the_top_at_300_°C_per_s": "7.4e+12", "log10_rate_constant_per_s": {"rev-vdW-DF2": [7.2, 8.2, 8.9], "r²SCAN+rVV10": [7.2, 8.2, 8.9], "optB88-vdW": [7.7, 8.6, 9.2], "RPBE": [8.6, 9.3, 9.9], "range": [1.4, 1.1, 1.0], "range_without_RPBE": [0.5, 0.4, 0.3]}}, "from_the_gas": {"about": "Of an ideal gas that is trapped at every collision, and then either leaves or takes this step, on 15 sites a nm². It assumes a free way to where the path begins, which may be a ready hole in the layer, so the real chance may be orders of magnitude lower.", "collisions_per_site_and_s_at_10_Pa": [12000.0, 11000.0, 10000.0], "log10_chance_per_collision_if_the_way_in_is_free": {"rev-vdW-DF2": [-1.4, -1.9, -2.2], "r²SCAN+rVV10": [0.0, 0.0, -0.2], "optB88-vdW": [-1.4, -1.9, -2.3], "RPBE": [-18.3, -15.9, -14.1], "range": [18.3, 15.9, 13.9], "range_without_RPBE": [1.4, 1.9, 2.1]}}}, "in_rev-vdW-DF2": {"apart": {"HCOOH*": "O to 1 Ru (×2); C to 1 Ru", "HCO*": "C to 3 Ru; O to 1 Ru", "OH*": "O to 3 Ru"}, "along_the_path": {"before": {"eV_against_the_top_on_the_structures_mesh": -0.22, "parting_C2–O4_Å": 1.51, "bonded": "O to 1 Ru (×2); C to 1 Ru"}, "top": {"eV_against_the_top_on_the_structures_mesh": 0.0, "parting_C2–O4_Å": 2.04, "bonded": "O to 1 Ru (×2); C to 1 Ru"}, "after": {"eV_against_the_top_on_the_structures_mesh": -0.54, "parting_C2–O4_Å": 3.06, "bonded": "O to 1 Ru; C to 1 Ru; O to 2 Ru"}}, "at_the_top": {"bonds_to_the_slab_Å": {"O1–Ru(s)": [2.15], "C2–Ru(s)": [2.06], "O4–Ru(s)": [2.08]}, "own_bonds_Å": {"O1–C2": 1.29, "C2–H3": 1.11, "O4–H5": 0.98}, "bader_charge_e": -0.85, "bader_charges_e": {"O1": -1.1, "C2": 0.66, "H3": 0.05, "O4": -0.98, "H5": 0.52}, "work_function_eV": {"the_layer_alone": 4.04, "with_it": 4.2}, "wavenumbers_cm-1": "238i 154 166 211 348 374 399 504 666 718 873 1197 1265 2849 3610", "to_the_nearest_spectators_Å": ["O1–H(l) 2.32", "O4–H(l) 2.38", "H3–H(l) 2.44"], "structure_Å": "O1 0.00 0.00 1.98; C2 1.19 -0.47 1.87; H3 1.80 -0.51 2.80; O4 0.74 -2.45 2.05; H5 -0.16 -2.24 2.38; Ru(s) -0.63 -0.28 -0.05; Ru(s) 2.04 -0.37 0.00; Ru(s) 0.70 -2.67 -0.01; H(l) -1.68 1.49 2.55; H(l) -0.27 -4.54 2.54; H(l) 4.22 -0.34 2.59"}}, "notes": ["In RPBE the reactant lies above the free molecule at this structure, so barriers and rates from that state mean little there."], "doubts": ["The barrier to getting through the layer from the gas has no estimate here, and may be what limits this step.", "Some of these results are doubtful; see the notes after them."], "notes_on_the_results": {"doubts": ["In rev-vdW-DF2 2 of 5 starts of HCO* didn't stay as they were. The lowest of those became CO* + H*, 0.93 eV below the given state, which may be short-lived.", "In rev-vdW-DF2 2 of 5 starts of HCO* on the clean face didn't stay as they were. The lowest of those became CO* + H*, 1.00 eV below the given state, which may be short-lived."]}, "run_times": ["a search for a fragment's layers with the learned potential PET-MAD (124 atoms): 1,843 s on 16 vCPUs (AMD EPYC).", "anneals by molecular dynamics, and relaxations with a learned potential, and not DFT (94 atoms): 102 s on one shared H100.", "relaxations with a learned potential, and not DFT (94 atoms): 1 s on one shared H100.", "rev-vdW-DF2 relaxation of a slab in our DFT code, 4 runs (94 atoms): 94 to 155 s each on 16 vCPUs (AMD EPYC).", "rev-vdW-DF2 single point on a slab in our DFT code, with a search for lower electronic states, 4 runs (94 to 99 atoms): 39 to 412 s each on 16 vCPUs (AMD EPYC, Intel Xeon).", "a search for a fragment's poses with the learned potential PET-MAD (69 atoms): 489 s on 16 vCPUs (AMD EPYC).", "a search for a step's saddles with the learned potential PET-MAD, 2 runs (69 to 99 atoms): 925 to 1,824 s each on 16 vCPUs (AMD EPYC).", "a search for a fragment's poses among spectators with the learned potential PET-MAD (99 atoms): 680 s on 16 vCPUs (Intel Xeon).", "rev-vdW-DF2 search for a saddle and its ends in our DFT code, with the learned potential PET-MAD choosing the steps (99 atoms): 728 s on 16 vCPUs (AMD EPYC).", "r²SCAN+rVV10 single point on a slab in our DFT code, with a search for lower electronic states, 2 runs (94 to 99 atoms): 259 to 462 s each on 16 vCPUs (Intel Xeon).", "optB88-vdW single point on a slab in our DFT code, with a search for lower electronic states, 2 runs (94 to 99 atoms): 66 to 87 s each on 16 vCPUs (Intel Xeon).", "RPBE single point on a slab in our DFT code, with a search for lower electronic states, 2 runs (94 to 99 atoms): 51 to 52 s each on 16 vCPUs (AMD EPYC, Intel Xeon).", "rev-vdW-DF2 force constants of an adsorbate by finite differences in our DFT code (99 atoms): 343 s on 16 vCPUs (AMD EPYC)."]}